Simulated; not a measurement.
{"formula": "Ti5MoSn2", "space_group": "I4/mmm", "property": "orbital make-up of the electronic states", "method": {"name": "r²SCAN, with Löwdin's projections of the states", "program": "our DFT code", "known_error": "In our tests on 61 crystals, our DFT code and VASP agreed within 0.05 eV on a centre and 1 point on a share nine times in ten, but another choice of orbitals often changes a share by 10 to 60% of itself, and typically moves a centre by 0.1 eV, or by 0.3 for an early metal's d and 0.7 for a metal's p."}, "notes": ["Our DFT code projects the states on free atoms' orbitals, made orthogonal by Löwdin's method, and our own script averages over energy, so counts and shares are approximate.", "A shell's centre is the mean energy of the middle 80% of its filled states, over all its element's atoms, and its marks are the means around their 10% and 90% points. Its count includes its share of the bonds, so a formally empty shell has one too.", "Energies are from the Fermi level, and states are counted down to −17 eV. A shell may have gaps between its marks, so its centre is a mean and needn't be a level. Weight in a distant band can pull a mark far out, and the centre too.", "Densities of states are of both spins, and are converged to about 5%, except beside narrow peaks and in dips. Those at the Fermi level are averaged over about 0.1 eV, so beside a steep edge they take in its tail.", "The rest of the states lies in shells that aren't named, such as most elements' outer s, or in no orbital, as between the atoms. Most metals' empty p shells aren't projected on, so their neighbours' counts and shares take in part of that weight.", "These states are calculated without spin–orbit coupling, which would split Sn 5p.", "The remaining notes are on the crystal's structure and ground state.", "r²SCAN can give a metal moments that are too large, or that the real one lacks, and can choose the wrong order."], "values": {"filled_shells": {"Ti 3d": {"electrons_per_atom": 2.9, "centre_eV": -1.4, "lower_mark_eV": -3.4, "upper_mark_eV": -0.3}, "Mo 4d": {"electrons_per_atom": 5.5, "centre_eV": -1.79, "lower_mark_eV": -3.1, "upper_mark_eV": -0.9}, "Sn 5s": {"electrons_per_atom": 1.4, "centre_eV": -8.2, "lower_mark_eV": -9.9, "upper_mark_eV": -4.4}, "Sn 5p": {"electrons_per_atom": 3.1, "centre_eV": -3.24, "lower_mark_eV": -6.0, "upper_mark_eV": -1.0}}, "states_at_the_fermi_level_per_eV_per_atom": 0.79, "mean_states_per_eV_per_atom_in_ranges_from_the_fermi_level": {"−1.5 to 0 eV": 1.13, "−0.3 to 0 eV": 0.71, "0 to 0.3 eV": 0.82, "0 to 1.5 eV": 0.94}, "shares_at_the_fermi_level_percent": {"Ti 3d": 84, "Sn 5p": 5, "Mo 4d": 4, "the rest": 6}, "states_at_the_fermi_level_per_eV_per_atom_of_its_element": {"Ti 3d": 1.07, "Mo 4d": 0.27, "Sn 5s": 0.011, "Sn 5p": 0.16}}, "structure": {"cell": {"a": 4.81, "c": 12.168}, "sites": [["Ti", "2a", 0, 0, 0], ["Ti", "8g", 0, 0.5, 0.1154], ["Mo", "2b", 0, 0, 0.5], ["Sn", "4e", 0, 0, 0.2504]], "relaxed_in": "r²SCAN", "starting_structure": "a calculated one from the Alexandria database"}, "ground_state": {"method": "r²SCAN", "program": "our DFT code", "energy_above_hull_meV_per_atom": 68, "magnetic_order": "antiferromagnetic"}, "notes_on_the_results": {"notes": ["Within 1.5 eV of the Fermi level the density of states, per eV and atom and averaged over about 0.1 eV, is highest (1.47) at −1.40 eV. It stays above half of that from −1.58 to −0.23 eV, which reaches beyond those 1.5 eV. Within 1.5 eV of the Fermi level it is lowest (0.60) at +0.65 eV."]}, "run_times": {"this_property": ["Our DFT code, r²SCAN single point with density of states (16 atoms, 6×6×6 k-mesh, 1,210-point k-mesh for the density of states, spin-polarised): 3.0 min on 16 vCPUs (Intel Xeon)."]}}